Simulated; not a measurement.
{"formula": "Y2Al3", "space_group": "Cmce", "property": "electric field gradients and quadrupole couplings", "method": {"name": "r²SCAN", "program": "dft", "known_error": "In our tests on 74 crystals, 83 quadrupole couplings of various elements lay typically 10% from the measured ones, and within 25% four times in five, though small ones can be far off."}, "notes": ["The gradients are for atoms at rest. Vzz is the tensor's principal value of largest size. A coupling is the size of eQVzz/h, for the isotope's tabulated quadrupole moment Q (Stone, IAEA, INDC(NDS)-0833, 2021). A site's number counts its element's sites in the structure's order."], "caution": "Some of these results are doubtful; see the notes after them.", "structure": {"cell": {"a": 5.61, "b": 10.265, "c": 7.901}, "sites": [["Y", "8f", 0, 0.1564, 0.402], ["Al", "4a", 0, 0, 0], ["Al", "8e", 0.25, 0.3992, 0.25]], "relaxed_in": "r²SCAN", "starting_structure": "a calculated one from the Alexandria database"}, "values": {"sites": {"Y": {"Vzz_1e21_V_per_m2": -1.3, "asymmetry": 0.83}, "Al1": {"Vzz_1e21_V_per_m2": 0.68, "asymmetry": 0.66, "Vzz_axis": "at 84° to its shortest bond (to Al)", "isotope": "27Al", "quadrupole_coupling_size_MHz": 2.4, "highest_NQR_line_MHz": 0.672}, "Al2": {"Vzz_1e21_V_per_m2": 1.7, "asymmetry": 0.27, "Vzz_axis": "at 44° to its shortest bond (to Al)", "isotope": "27Al", "quadrupole_coupling_size_MHz": 6.03, "highest_NQR_line_MHz": 1.78}}}, "ground_state": {"method": "r²SCAN", "program": "dft", "energy_above_hull_meV_per_atom": 59, "magnetic_order": "none"}, "notes_on_the_results": {"notes": ["By Löwdin's projections, Al1's p orbital along the axis of Vzz holds 0.88 electrons, and the two across it 0.77 each on average; Al2's p orbital along the axis of Vzz holds 0.69 electrons, and the two across it 0.89 each on average. These counts move charge from anions to cations, so they compare only between sites with like neighbours, and to about 0.03 electron. In our tests such counts followed large changes of a gradient, but not always those of about 10%.", "At Y, a coarser mesh of k-points may change the gradient by up to a quarter, or by 0.04 × 10²¹ V/m² where it is small.", "Where the asymmetry is near 1, Vzz's sign and axis say little.", "The remaining notes are on the crystal's structure and ground state.", "Another structure of this formula, one from Alexandria in space group Fdd2, lies 14 meV per atom below the crystal."]}, "run_times": {"this_property": ["r²SCAN single point with electric field gradients, 2 runs (10 atoms): 5 s (1,008 k-points) and 8 s (1,920 k-points) on 16 vCPUs (AMD EPYC).", "r²SCAN single point (10 atoms, 400 k-points): 42 s on 4 vCPUs (Intel Xeon).", "Together these used 6.3 vCPU-minutes."]}}